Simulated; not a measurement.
{"formula": "La2NbIr4Si3", "space_group": "P-4m2", "property": "relaxed structure and formation energy", "method": {"name": "r²SCAN", "program": "dft", "known_error": "On alloys and other crystals with few anions or none in our tests, it missed measured formation enthalpies by 0.05 eV per atom and volumes by 1.5% on average. Its competing phases and elements may have used any of our builds. Put on one zero, their energies agreed within 0.13 meV per atom in nine of ten, but about one magnetic run in fifty ended in another state."}, "notes": ["A learned potential took the relaxation's first steps, and DFT finished it. No distortion of lower symmetry was looked for, except any that an order of spins or orbitals brings, so the crystal may be unstable against one.", "The values with spin–orbit coupling rest on a further run, with no atom moved and the spins started along c. All the others leave it out.", "The hull is built from a list of measured and predicted phases of these elements, in the same method. Most of those were relaxed by a learned potential and then loosely by DFT, which in a few left the potential's cell as it was.", "In our tests the cohesive energies of 22 transition metals missed by 0.4 eV per atom on average, and a compound carries its elements' errors in proportion.", "The states at the Fermi level are averaged over about 0.1 eV.", "A label such as Ir1 counts that element's sites, in the structure's order.", "Our list of phases has no other structure of this formula, so none was compared."], "caution": "Some of these results are doubtful; see the notes after them.", "structure": {"cell": {"a": 4.195, "c": 10.372}, "sites": [["La", "2g", 0, 0.5, 0.2555], ["Nb", "1a", 0, 0, 0], ["Ir", "1c", 0.5, 0.5, 0.5], ["Ir", "1d", 0, 0, 0.5], ["Ir", "2g", 0, 0.5, 0.8603], ["Si", "1b", 0.5, 0.5, 0], ["Si", "2g", 0, 0.5, 0.6222]], "relaxed_in": "r²SCAN", "before_relaxation": {"source": "a calculated one from the Alexandria database", "space_group": "P-4m2", "cell": {"a": 4.205, "c": 10.445}, "sites": [["La", "2g", 0, 0.5, 0.256], ["Nb", "1a", 0, 0, 0], ["Ir", "1c", 0.5, 0.5, 0.5], ["Ir", "1d", 0, 0, 0.5], ["Ir", "2g", 0, 0.5, 0.859], ["Si", "1b", 0.5, 0.5, 0], ["Si", "2g", 0, 0.5, 0.6231]]}}, "values": {"formation_energy_eV_per_atom": -1.019, "energy_above_hull_meV_per_atom": 20, "cohesive_energy_eV_per_atom": 6.7, "band_gap_eV": 0.0, "states_at_fermi_level_per_eV_per_atom": 0.67, "unenhanced_sommerfeld_coefficient_mJ_per_K2_per_mol_of_atoms": 1.58, "density_g_per_cm3": 11.13, "volume_Å3_per_atom": 18.26, "magnetic_order": "ferromagnetic", "kind_of_order_is_decided_in_this_method": false, "net_moment_μB_per_formula_unit": 0.33, "formation_energy_with_spin_orbit_eV_per_atom": -1.016, "band_gap_with_spin_orbit_eV": 0.0, "dimensions_of_bonding": 3, "is_polar": false, "nearest_neighbours_Å": {"Ir–Si": 2.45, "Nb–Ir": 2.55, "La–Ir": 3.2}, "neighbours": {"La": "8 Ir (4 at 3.20 and 4 at 3.29 Å), 6 Si (4 at 3.23 and 2 at 3.38 Å) and 2 Nb at 3.38 Å [1 more Si at 3.80 Å]", "Nb": "4 Ir at 2.55 Å, 4 Si at 2.97 Å and 4 La at 3.38 Å [distorted cuboctahedron]", "Ir1 and Ir2": "4 Si at 2.45 Å, 4 Ir at 2.97 Å and 4 La at 3.29 Å", "Ir3": "3 Si (1 at 2.47 and 2 at 2.55 Å), 2 Nb at 2.55 Å and 4 La at 3.20 Å", "Si1": "4 Ir at 2.55 Å, 4 Nb at 2.97 Å and 4 La at 3.38 Å [distorted cuboctahedron]", "Si2": "5 Ir (4 at 2.45 and 1 at 2.47 Å) and 4 La at 3.23 Å [1 more La at 3.80 Å]"}, "shortest_distances_of_other_pairs_Å": {"Si–Si": 3.9}, "lowest_mixture_of_other_formulas": [{"formula": "LaIr2Si", "space_group": "I4_1/amd", "share_of_atoms": 0.4, "formation_energy_eV_per_atom": -1.075, "structure_is_by_analogy": true}, {"formula": "LaIrSi", "space_group": "P2_13", "share_of_atoms": 0.3, "formation_energy_eV_per_atom": -1.099, "structure_is_from": "the Materials Project"}, {"formula": "NbIrSi", "space_group": "Pnma", "share_of_atoms": 0.3, "formation_energy_eV_per_atom": -0.933, "structure_is_from": "the Materials Project"}], "energy_above_that_mixture_meV_per_atom": 20}, "notes_on_the_results": {"notes": ["The formation energy is relative to double hcp La, bcc Nb, fcc Ir and diamond Si.", "The relaxed crystal is itself among the listed phases, one built by analogy with a form of La₂TiIr₄Si₃.", "The magnetic order is undecided, since the lowest states are too close to rank with confidence. DFT often gives a metal weak moments that the real one lacks, so this one's may not be real.", "Its states at the Fermi level have no value with spin–orbit coupling, since the ground state and the further runs with it and without it don't all have the same net moment, which may or may not be the coupling's doing.", "The moments vanish in a run with spin–orbit coupling, so the magnetic order that is given may exist only without it."]}, "run_times": {"relaxation_and_ground_state": ["The learned potential PET-MAD, first guess at the structure, which DFT may not use (10 atoms): 11 s on 4 vCPUs (AMD EPYC).", "r²SCAN single point, 7 runs (10 atoms): from 12 s (196 k-points, light settings) to 38 s (256 k-points, spin-polarised, light settings) on 4 vCPUs (AMD EPYC), summing to 2.9 min.", "r²SCAN single point, 4 runs (spin-polarised): from 18 s (10 atoms, 486 k-points) to 49 s (20 atoms, 100 k-points, light settings) on 16 vCPUs (AMD EPYC), summing to 2.3 min.", "r²SCAN relaxation (10 atoms, 200 k-points, spin-polarised, 6 steps): 26 s on 16 vCPUs (AMD EPYC).", "r²SCAN single point with band energies (10 atoms, 486 k-points, bands at 126 k-points, spin-polarised): 25 s on 16 vCPUs (AMD EPYC).", "r²SCAN single point with density of states (10 atoms, 147 k-points, 1,176-point k-mesh for the density of states, spin-polarised): 20 s on 16 vCPUs (AMD EPYC).", "r²SCAN+SOC single point with density of states, 2 runs (10 atoms, 147 k-points, 1,176-point k-mesh for the density of states): 46 to 47 s each on 16 vCPUs (AMD EPYC).", "r²SCAN+SOC single point with density of states (10 atoms, 147 k-points, 1,176-point k-mesh for the density of states): 4.2 min on 16 vCPUs (AMD EPYC).", "Together these used 2.7 vCPU-hours."]}}